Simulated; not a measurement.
{"formula": "Ag2InGaSe4", "space_group": "I-4", "property": "point defect", "of": {"defect": "F on Se's site"}, "method": {"name": "HSE06 supercell at one k-point, with the atoms held where r²SCAN+rVV10 left them after a search in PBEsol, and corrected for its size", "program": "VASP 6.6.1, with our DFT code for the band gap and the permittivities, and pydefect 0.10.1 for the correction"}, "notes": ["Charges from +1 to −1 were calculated, in a supercell of 48 atoms whose images lie 11.1 Å apart. There, at one mean-value k-point, away from Γ, VASP relaxed twelve defect structures with PBEsol, and then, with r²SCAN+rVV10, the best at each charge that the defect held. A relaxation stops, often at its first step in the second functional, once it is predicted to gain under 4 meV more in the first or 8 meV in the second, and that gain is counted. One that runs out of steps may have up to 50 meV left. The size correction (after Kumagai and Oba) uses a static permittivity of 10.7 to 11.0 by axis.", "Only the nearest neighbours are listed, so longer bonds may be left out.", "The remaining notes are on the crystal's structure and ground state.", "r²SCAN+rVV10 puts Cu's and Ag's filled d levels too high, so such a compound's gap is typically 0.6 to 1.1 eV too narrow, and can close."], "caution": "Some of these results are doubtful; see the notes after them.", "structure": {"cell": {"a": 6.048, "c": 11.377}, "sites": [["Ag", "2a", 0, 0, 0], ["Ag", "2c", 0, 0.5, 0.25], ["In", "2b", 0, 0, 0.5], ["Ga", "2d", 0, 0.5, 0.75], ["Se", "8g", 0.2316, 0.2643, 0.6312]], "relaxed_in": "r²SCAN+rVV10", "starting_structure": "a calculated one from the Materials Project"}, "values": {"host_band_gap_eV": 1.18, "stable_charges": [1, -1], "further_charges_may_be_stable": true, "transition_levels": [{"charges": "+1/-1", "above_valence_band_eV": 1.13, "below_conduction_band_eV": 0.05}]}, "ground_state": {"method": "r²SCAN+rVV10", "program": "our DFT code", "energy_above_hull_meV_per_atom": 1, "magnetic_order": "none"}, "notes_on_the_results": {"notes": ["VASP then ran HSE06 on three of the defect's structures and on the perfect cell, with the atoms held. Those are the states that were stable in r²SCAN or might become so, and the hybrid hasn't tested any other charge. The valence-band top is the perfect cell's highest level, moved by r²SCAN's step from its k-point to the true top, and the gap of 1.2 eV is HSE06's by our DFT code.", "As the Fermi level rises through the gap, the defect's charge goes from +1 to −1. (+1/−1) lies 1.13 eV above the valence-band top and 0.05 eV below the conduction-band bottom. It takes more than one electron at once, but there the charge 0 lies 0.04 eV higher by a hydrogen-like estimate, so near that a negative U isn't shown.", "Counting from the valence-band top, the study from r²SCAN+rVV10's energies, in the same gap, has (+1/−1) at 0.88 eV.", "At a charge of +1, it has 1 Ga at 1.94 Å and 1 In at 2.22 Å, where Se had 1 Ga at 2.41 Å, 1 In at 2.60 Å and 2 Ag at 2.64 Å (of which 2 Ag are now 3.92 to 4.02 Å away), and lies 1.0 Å off the site, and 2 Ag atoms have moved 0.6 to 0.7 Å away from the defect's site. At a charge of −1, it has 1 Ga at 1.84 Å, 2 Ag at 2.61 to 2.79 Å and 1 In at 2.68 Å, where Se had 1 Ga at 2.41 Å, 1 In at 2.60 Å and 2 Ag at 2.64 Å, and lies 1.0 Å off the site, and one In atom has moved 0.9 Å towards the defect's site.", "The level (+1/−1) lies so near the conduction-band bottom that the charge −1 may not be stable."], "on_the_method": {"known_error": "Twenty donors' levels were 0.13 eV from measured ones on average, but the eight deeper than 0.1 eV were 0.3 off and the worst 1.2."}}, "run_times": {"this_property": ["Our DFT code, r²SCAN single point, 2 runs (8 atoms): 7 s (4×4×4 k-mesh) and 19 s (200 k-points) on 4 vCPUs (AMD EPYC).", "Our DFT code, r²SCAN single point with band energies, 2 runs (8 atoms, 5×5×5 k-mesh): 12 s (bands at 3 k-points) and 23 s (bands at 97 k-points) on 4 vCPUs (AMD EPYC).", "Our DFT code, HSE06 single point (8 atoms, 75 k-points): 30 s on 16 vCPUs (AMD EPYC).", "Our DFT code, r²SCAN single point with band energies (8 atoms, 5×5×5 k-mesh, bands at 4 k-points): 10 s on 4 vCPUs (AMD EPYC).", "Our DFT code, r²SCAN DFPT Γ-point phonons, permittivity and Born charges with their ground state (8 atoms, 200 k-points, further k-points of its own for the field's response): 5.1 min on 4 vCPUs (Intel Xeon 6975P-C).", "pydefect, finite-size charge corrections, 14 runs: 1 to 5 s each on 4 vCPUs, summing to 34 s.", "Its runs, timed or not, include those on the perfect crystal, and the semilocal search for the defect's structures."]}}